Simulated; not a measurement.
{"formula": "C11H15Cl2NO2", "space_group": "P2_1", "property": "band gap under pressure", "method": {"name": "r²SCAN+rVV10, from cells of slightly less and more volume with the shape and atoms relaxed, at 0 K", "program": "dft", "known_error": "In our tests of r²SCAN on nine mostly stiff crystals without moments, the gap's dE/d ln V was on average 1.0 eV from the measured one and its dE/dP 7 meV per GPa, though a soft crystal's error per GPa can be many times that."}, "notes": ["Its molecules, chains or layers are only weakly bound to one another, so the modulus, and any slope per GPa, is rough.", "The remaining notes are on the crystal's structure and ground state.", "In a crystal of molecules, the gap in r²SCAN+rVV10 was typically 35 to 45% narrower than by G₀W₀ in our tests."], "structure": {"cell": {"a": 7.163, "b": 6.004, "c": 14.088, "beta": 88.39}, "sites": [["C", "2a", 0.0995, 0, 0.2049], ["C", "2a", 0.1154, 0.4812, 0.7873], ["C", "2a", 0.1347, 0.393, 0.6113], ["C", "2a", 0.182, 0.1972, 0.2564], ["C", "2a", 0.1753, 0.2501, 0.8207], ["C", "2a", 0.1823, 0.5307, 0.6868], ["C", "2a", 0.1831, 0.4477, 0.518], ["C", "2a", 0.2815, 0.6434, 0.5002], ["C", "2a", 0.2838, 0.7235, 0.6665], ["C", "2a", 0.333, 0.7819, 0.5737], ["C", "2a", 0.3729, 0.238, 0.8527], ["H", "2a", 0.0559, 0.2411, 0.6243], ["H", "2a", 0.0874, 0.9167, 0.0587], ["H", "2a", 0.0855, 0.1861, 0.8785], ["H", "2a", 0.1139, 0.3525, 0.2366], ["H", "2a", 0.1609, 0.8458, 0.2309], ["H", "2a", 0.157, 0.1788, 0.0784], ["H", "2a", 0.1438, 0.3401, 0.4602], ["H", "2a", 0.1607, 0.1285, 0.7633], ["H", "2a", 0.1658, 0.1732, 0.3327], ["H", "2a", 0.1752, 0.6062, 0.8342], ["H", "2a", 0.2999, 0.9624, 0.0993], ["H", "2a", 0.331, 0.2109, 0.2392], ["H", "2a", 0.3266, 0.8291, 0.7245], ["H", "2a", 0.4099, 0.9332, 0.5586], ["H", "2a", 0.4602, 0.544, 0.0824], ["O", "2a", 0.4068, 0.0488, 0.8977], ["O", "2a", 0.4895, 0.3827, 0.8378], ["N", "2a", 0.1628, 0.0154, 0.1028], ["Cl", "2a", 0.1963, 0.51, 0.0351], ["Cl", "2a", 0.3459, 0.7173, 0.3841]], "relaxed_in": "r²SCAN+rVV10", "starting_structure": "a measured one from the Crystallography Open Database"}, "values": {"gap_slope_with_pressure_meV_per_GPa": -146, "gap_slope_with_log_volume_eV": 1.56, "least_direct_gap_slope_with_log_volume_eV": 1.56, "hydrostatic_bulk_modulus_GPa": 10.7}, "ground_state": {"method": "r²SCAN+rVV10", "program": "dft", "energy_above_hull_meV_per_atom": 144, "band_gap_eV": 4.35, "magnetic_order": "none"}, "notes_on_the_results": {"notes": ["With 2% less and more volume (steps of 0.02 in ln V), and the shape and atoms relaxed, the pressure changes by +0.23 and −0.20 GPa, which is a bulk modulus of 10.7 GPa. Each 1% of volume changes a by 0.36%, b by 0.61% and c by 0.02%, and the angles too.", "The r²SCAN+rVV10 gap changes by −33 meV when squeezed and by +30 meV when stretched, so dE/d ln V is 1.56 eV and dE/dP is −145.6 meV per GPa.", "The gap stays direct, so the least direct gap has nearly the same slope.", "The remaining notes are on the crystal's structure and ground state.", "Its volume ends 6% smaller than in the measured structure from which it began. The calculation leaves out thermal and zero-point expansion."]}, "run_times": {"this_property": ["r²SCAN+rVV10 relaxation in a fixed cell, 9 runs (62 atoms, 64 k-points): from 54 s (1 step) to 4.5 min (12 steps) on 16 vCPUs, summing to 21 min.", "r²SCAN+rVV10 single point with band energies, 3 runs (62 atoms, 18 k-points): from 22 s (bands at 38 k-points) to 35 s (bands at 29 k-points) on 16 vCPUs (Intel Xeon), summing to 84 s.", "Together these used 5.9 vCPU-hours."]}}